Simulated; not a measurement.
{"formula": "Li2IrCl6", "space_group": "R-3", "property": "magnetic ground state among collinear orders", "method": {"name": "r²SCAN+rVV10", "program": "The DFT code, and the DFT code for spin–orbit coupling, in r²SCAN's locally collinear form", "known_error": "On oxides and halides that come out as metals without a U in our tests, it told rightly whether a magnet has a net moment or is an antiferromagnet in 25 of 44, and gave moments to 32 of 38 that have no magnetic order. Its competing phases and elements may have used any of our builds. Put on one zero, their energies agreed within 0.13 meV per atom in nine of ten, but about one magnetic run in fifty ended in another state."}, "notes": ["The moments are spins alone, and a site's is that within a sphere whose radius is about 0.4 of its atom's shortest bond. That holds only a third to three quarters of a 4d or 5d ion's spin.", "The values with spin–orbit coupling rest on a further run, with no atom moved and the spins started along c. All the others leave it out.", "The ground state's two gaps alone don't show whether spin–orbit coupling has inverted the bands.", "Without a U, r²SCAN+rVV10 can turn an insulating oxide or halide with moments into a metal.", "The magnetic orders were compared without spin–orbit coupling, which is strong on Ir, and can change which is lowest.", "r²SCAN+rVV10 can give a metal moments that are too large, or that the real one lacks, and can choose the wrong order."], "caution": "Some of these results are doubtful; see the notes after them.", "values": {"magnetic_order": "ferromagnetic", "kind_of_order_is_decided_in_this_method": false, "net_moment_μB_per_formula_unit": 1.0, "magnetisation_T": 0.063, "site_moments_μB": {"Ir": 0.52, "Cl": 0.05}, "spin_polarisation_at_fermi_level_percent": -100, "whole_band_gap_of_the_insulating_spin_eV": 2.76, "with_spin_orbit": {"sizes_of_spin_moments_μB": {"Ir": 0.07}, "net_spin_moment_μB_per_formula_unit": 0.13}, "without_it_on_the_same_k_points": {"sizes_of_spin_moments_μB": {"Ir": 0.52}, "net_spin_moment_μB_per_formula_unit": 1.0}, "list_of_orders": [{"order": "parallel spins", "energy_meV_per_magnetic_atom": 0}, {"order": "spins opposed in 2/3 of the Ir–Ir pairs at 6.16 Å and 1/3 at 6.64 Å", "energy_meV_per_magnetic_atom": 3.7}, {"order": "spins opposed in 2/3 of the Ir–Ir pairs at 6.16 Å and 2/3 at 6.64 Å", "energy_meV_per_magnetic_atom": 5.1}, {"order": "spins opposed in none of the Ir–Ir pairs at 6.16 Å and all at 6.64 Å", "energy_meV_per_magnetic_atom": 5.7}]}, "structure": {"cell": {"a": 6.164, "c": 16.807}, "sites": [["Li", "6c", 0, 0, 0.3313], ["Ir", "3a", 0, 0, 0], ["Cl", "18f", 0.0042, 0.3126, 0.0792]], "relaxed_in": "r²SCAN+rVV10", "starting_structure": "a calculated one, made by putting other elements into a structure from the Materials Project or the Crystallography Open Database and relaxing it with the learned potential PET-OMat"}, "ground_state": {"method": "r²SCAN+rVV10", "program": "The DFT code, and the DFT code for spin–orbit coupling, in r²SCAN's locally collinear form", "energy_above_hull_meV_per_atom": 0}, "notes_on_the_results": {"notes": ["By their coarse meshes of k-points, the list's energies can be several meV off.", "The polarisation is averaged over about 0.1 eV, and is negative since it favours the minority spin.", "The magnetic order is undecided, since the lowest states are too close to rank with confidence. One of them has opposed spins and no net moment, and the values are for another.", "This is the lowest state found from 11 collinear starts. The list's distances and energies, per Ir, are from rougher runs with fewer k-points, on the structure relaxed from parallel spins. With the two compared states relaxed and with the full k-points, the best other state lies 2.5 meV per Ir higher. The list leaves out the state without moments, which lies at +61.", "The Ir ions lie on a symmetry axis and, by a rough count from the net moment, may have their d level partly filled. Uniform strains that split it led to no clearly lower state, but no run started from a Jahn–Teller distortion that alternates from ion to ion. So r²SCAN+rVV10 could have missed a gap that needs such a distortion, or an order of the orbitals or charges.", "It is a half-metal, with its gap in the majority spin.", "The run with the coupling has a gap of 0.29 eV, and the ground state has none without it, where one under 0.05 eV counts as none.", "With spin–orbit coupling, Ir's spin density can point many ways within each atom, and r²SCAN has no unique form for that. The run with it takes the locally collinear form, which follows the spin's direction at each point. The gap and Ir's spin can depend strongly on that choice, and on the code. The projected form, which is the DFT code's default and takes only the spin along one axis, tends to give narrower gaps, and the multicollinear form wider ones. None is known to be the most accurate.", "The integral of the spin density's size, whatever its direction, is 1.06 μB per formula unit with the coupling and 1.07 without it."]}}